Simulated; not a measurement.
{"formula": "BaCoF5", "space_group": "P2_12_12_1", "property": "effective masses", "method": {"name": "r²SCAN+U without spin–orbit coupling or phonons, as the bare bands' conductivity masses, averaged over each edge's carriers at 300 K", "program": "The DFT code and BoltzTraP2 26.3.1"}, "notes": ["A carrier's mass is the harmonic mean over directions.", "The distance to the next band is the least at one k-point, among the states within 0.1 eV of the edge.", "The moments are held in their order, which a real crystal may have lost at 300 K. Another order, even of nearly the same energy, can halve or double a heavy mass.", "Values are capped at 50 mₑ. A heavier mass is only rough, and the interpolation's noise can make it far too light.", "These masses can depend strongly on the U, and with the same U two codes differed by a quarter in one of our tests. Real carriers in such a crystal may hop as small polarons, which are left out.", "Coordinates of k are in the reciprocal axes of the conventional cell.", "The remaining notes are on the crystal's structure and ground state.", "In our tests on five chlorides and bromides, the gap in r²SCAN with a U was up to 1.5 eV too narrow. We have tested no fluoride, whose gap may be several eV too narrow.", "r²SCAN+U can choose the wrong magnetic order, or give one to a crystal that really has none."], "caution": "Some of these results are doubtful; see the notes after them.", "structure": {"cell": {"a": 4.99, "b": 5.618, "c": 14.033}, "sites": [["Ba", "4a", 0.2191, 0.1483, 0.1605], ["Co", "4a", 0.1854, 0.1373, 0.4156], ["F", "4a", 0.011, 0.8705, 0.0047], ["F", "4a", 0.0348, 0.8942, 0.4847], ["F", "4a", 0.1108, 0.6406, 0.1741], ["F", "4a", 0.1574, 0.0886, 0.8289], ["F", "4a", 0.1816, 0.6118, 0.8437]], "relaxed_in": "r²SCAN+U (U = 2.3 eV on Co)", "starting_structure": "a guess, made by putting other elements into another crystal's structure, and relaxing or resizing it with learned potentials"}, "values": {"electron_mass_mₑ": "over 50", "electron_masses_by_direction_mₑ": {"along b": 32, "along c": "over 50", "along a": "over 50"}, "electron_density_of_states_mass_mₑ": 29, "effective_density_of_conduction_states_at_300_K_per_cm3": 3.9e+21, "conduction_bottom_at": "zone-boundary point k = (0.5, 0, 0)", "distance_to_the_next_conduction_band_of_its_spin_eV": 0.0, "hole_mass_mₑ": 10, "hole_masses_by_direction_mₑ": {"along b": 4.7, "along c": 21, "along a": 38}, "hole_density_of_states_mass_mₑ": 10, "effective_density_of_valence_states_at_300_K_per_cm3": 8e+20, "valence_top_at": "zone-boundary point k = (0.5, 0, 0)", "distance_to_the_next_valence_band_of_its_spin_eV": 0.0}, "ground_state": {"method": "r²SCAN+U", "program": "dft", "energy_above_hull_meV_per_atom": 0, "magnetic_order": "antiferromagnetic"}, "notes_on_the_results": {"notes": ["Electrons, whose edge lies at the zone-boundary point k = (0.5, 0, 0): 31.6 mₑ along b, 180 along c and 520 along a, with a harmonic mean of 77. Their density-of-states mass, with all bands and valleys, is 28.9 mₑ. At the edge's own wavevector, the next band of its spin lies 0.01 eV higher. Among the states within 0.1 eV of the edge, that vertical distance falls to zero.", "The remaining notes are on the crystal's structure and ground state.", "Learned potentials relaxed some other structures of this formula and put them higher, and DFT didn't calculate them, so one may still be lower."], "on_the_method": {"known_error": "We have no test on magnets or on bands as narrow as its electrons' and holes', whose masses depend strongly on the functional and the U, and whose real carriers often hop as small polarons."}}, "run_times": {"this_property": ["r²SCAN+U single point with band energies, 4 runs (28 atoms, 100 k-points, spin-polarised): from 1.7 min (bands at 58 k-points) to 4.9 min (bands at 320 k-points) on 16 vCPUs (AMD EPYC), summing to 14 min.", "BoltzTraP2, band interpolation and Boltzmann transport (28 atoms, 20 bands, 216 irreducible k-points): 8 s on 4 vCPUs (AMD EPYC).", "Together these used 3.6 vCPU-hours."]}}